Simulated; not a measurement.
{"defect": "Al in place of Ga", "place": "1.1 Å into the amorphous InGa₃Zn₂O₈ from interface 1, amorphous InGa₃Zn₂O₈ under amorphous Al₂O₃", "stack": "amorphous Al₂O₃ on amorphous InGa₃Zn₂O₈", "series": ["Al on the Ga site of amorphous InGa₃Zn₂O₈ in a stack of amorphous Al₂O₃ on amorphous InGa₃Zn₂O₈, by its depth at interface 1, amorphous InGa₃Zn₂O₈ under amorphous Al₂O₃"], "model": "The clean cell has 270 atoms and is 11.0 × 11.0 Å in the plane. It repeats 14 Å of amorphous InGa₃Zn₂O₈ and 11 Å of amorphous Al₂O₃, with no vacuum. The periodic stack has 14 Å of amorphous InGa₃Zn₂O₈ and 11 Å of amorphous Al₂O₃, with two abrupt interfaces and no hydrogen. Both glasses were melted and quenched together, with walls to keep their cations from mixing, on the learned potential NEP89, and then annealed on the learned potential PET-MAD, while a restraint kept the layers from polarising along the normal. This one was chosen from 8 that r²SCAN relaxed, by their energies, gaps, built-in fields and odd coordinations. It was quenched as InGaZnO₄, and Ga then replaced half of the In, evenly in depth and on the sites with fewer neighbours. r²SCAN aged it by keeping whichever of 1022 local disturbances lowered it, and relaxed its atoms and its period at a fixed area. The glass rearranged on that replacement, with atoms moving by up to 2.2 Å, so a site may have other neighbours than in the InGaZnO₄ stack. It is one model of many possible local structures.", "method": "Plane-wave PAW DFT in our DFT code, with waves that fade out about a cutoff of 510 eV and end at 561, the one k-point (¼, ¼, ¼) and 0.01 eV of Gaussian smearing. The meta-GGA r²SCAN and the screened hybrid HSE06 each relaxed all the atoms, at a fixed lattice. The learned potential PET-MAD, which knows no charge, relaxed 48 starts near this site and proposed 18 forms. Rough neutral single points, and then the relaxed states' orbitals, suggested which charges could be stable with the Fermi level between about 0.0 and 4.5 eV on HSE06's scale below. No charge past ±4 was tried, nor past ±2 in a cell that differs from the clean one only by an O atom or an added H. r²SCAN relaxed the likeliest forms, and some that were built by rule, with the charge 0 or −1. In each charge that it held, it also relaxed any new form among the lowest two that another learned potential found from those forms and 32 or more distortions. That search had two rounds, whose starts and forms are counted together, repeats included. The second had more and other distortions, and handed up to twice as many forms to r²SCAN. HSE06 relaxed the lowest of them and further starts, with the charge 0 or −1. Each charge's lowest state was then solved again, in every functional, with a free spin and a search for lower electronic states. A charge counts only if it stays at the defect. Its periodic images are removed by this study's own solution of Komsa and Pasquarello's model, with a Gaussian charge and a fitted dipole between layers of calculated permittivity, lined up at the far atoms. As a check, HSE06 relaxed each state again in a cell of twice the area, without that search. A layer's band edges are calculated apart, in the same functional on a k-mesh, and lined up by the potential at its inner atoms. They are the bulk material's, and lack a thin layer's confinement, though a monolayer's are those of the lone sheet. A crystal's have r²SCAN's shift from spin–orbit coupling, which nothing else has, and a glass's lie in the tails of its bands. No energy has vibrations or temperature.", "known_errors": "Against 10 measured levels of dangling bonds at Si and SiC under SiO₂, HSE06 was 0.58 eV off on average (28% of the gap). That failed our check, as it did no better between like cases than predicting no change. On Si its +1/0 levels were on average 0.31 eV too low (28%), and its 0/−1 levels 0.13 eV too high (12%). On SiC those of a C adatom over a second-layer C, which may not be the measured centre, were 2.01 eV too high (62%). Against 46 measured levels of main-group defects in bulk crystals, placed in the middle of such stacks' channels, HSE06 gave a value for 43, and was 0.13 eV off on average (7% of the gap). That missed our marks, but beat predicting no change between like cases. Against 24 measured levels of transition metals placed likewise, HSE06 was 0.18 eV off on average (13% of the gap). That passed our check. Against 9 measured levels in insulators, which are less surely assigned, HSE06 gave a value for 7, and was 0.54 eV off on average (8% of the insulator's calculated gap), mostly too low. That missed our marks, but beat predicting no change between like cases. Against 36 measured valence offsets at insulators, HSE06 was 0.73 eV off on average (36% of their size), mostly too low. That missed our marks, but beat predicting no change between like cases. HSE06's isotropic hyperfine couplings were a median of 22% from 9 measured ones. That missed our marks, but beat predicting no change between like cases. A 4×4 k-mesh moved r²SCAN's formation energies of seven defects by up to 0.03 eV (about 1%) in a stack on Si that is 12 Å wide, and a Si vacancy's by 0.18 eV (about 5%) in one of 11 Å. The search for forms had one round unless the method says two, and it can miss a lower one, above all in a glass. After one round, a harder search put some charge over 0.1 eV lower in r²SCAN in 18 of 70 random defects, by 0.55 eV on average (19% of those formation energies) and up to 1.3. After two, a third round did so in 8 of 50 others, by 0.47 eV on average (23% of those formation energies) and up to 1.0. A state with fewer than two unpaired electrons had our DFT code's light search for lower electronic states, and its standard one lowered none of 180 such states. In 139 defects, VASP's r²SCAN levels on the same structures differed by 0.02 eV on average (0.8% of the first layer's HSE06 gap).", "notes": ["In HSE06's charge 0 the stack has rebonded well beyond the defect, and an atom over 5 Å away has moved by over 1 Å. Its energy and levels include that rearrangement.", "A cell of twice the area moves HSE06's energy of charge 0 by +0.21 eV, so the values aren't converged to better than that.", "None of the other charges that were tried gave HSE06 a deep level in that range. This cell can't show a shallow level.", "In HSE06 the valence band of amorphous Al₂O₃ reaches into the gap of amorphous InGa₃Zn₂O₈, to 0.25 eV, so a level or a Fermi level under that lies in that band."], "conventions": "Edges, levels and orbitals count from each functional's own valence edge of amorphous InGa₃Zn₂O₈, where that layer comes nearest to the defect. A formation energy has the Fermi level there, and exchanges atoms with fcc Al and α-Ga. A solid element has its r²SCAN structure, a dense k-mesh, and no spin unless it's Cr, Mn, Fe, Co or Ni. A hybrid's energy for a metal is a doubtful zero, as the program often warned there of an unstable state, and its search lowered Co and Ni by 0.1 to 0.3 eV an atom. Atoms keep their numbers in the clean stack. The near atoms' places count from the defect's centre, with z across the layers. Each is at its periodic image nearest that, so a bond may cross the cell's edge. An IAO charge is an atom's charge in our DFT code's intrinsic atomic orbitals.", "the_site_in_the_clean_stack_in_HSE06": {"atoms": [{"atom": "Ga7", "bonds_angstrom": ["O 1.841", "O 1.853", "O 1.896", "O 1.941"], "bond_angles_degrees": [99.7, 100.9, 101.7, 103.4, 113.1, 137.9], "iao_charge": 1.17}]}, "band_edges_eV": {"HSE06": {"amorphous InGa₃Zn₂O₈": {"valence": 0.0, "conduction": 2.86}, "amorphous Al₂O₃": {"valence": 0.25, "conduction": 5.69}}, "HISS": {"amorphous InGa₃Zn₂O₈": {"valence": 0.0, "conduction": 3.81}, "amorphous Al₂O₃": {"valence": 0.19, "conduction": 6.7}}, "TASK": {"amorphous InGa₃Zn₂O₈": {"valence": 0.0, "conduction": 2.71}, "amorphous Al₂O₃": {"valence": 0.15, "conduction": 6.26}}, "r²SCAN": {"amorphous InGa₃Zn₂O₈": {"valence": 0.0, "conduction": 1.71}, "amorphous Al₂O₃": {"valence": 0.19, "conduction": 4.56}}}, "lowest held charges as the Fermi level rises through the gap of amorphous InGa₃Zn₂O₈": {"HSE06": ["0"], "HISS": ["0"], "TASK": ["0"], "r²SCAN": ["0"]}, "charge_states": [{"charge": "0", "formation_energy_eV": {"HSE06": -2.84, "HISS": -2.95, "r²SCAN": -2.91}, "in_HSE06": {"net_spin_moment_mu_B": 0, "atoms": [{"atom": "Al271", "bonds_angstrom": {"O225": 1.788, "O102": 1.847, "O83": 1.848, "O119": 1.937, "O117": 1.966}, "iao_charge": 1.3}, {"atom": "Zn44", "bonds_angstrom": {"O74": 1.851, "O264": 1.948, "O193": 1.962}, "bond_angles_degrees": [92.2, 109.6, 157.2], "iao_charge": 1.52, "iao_charge_in_the_clean_stack": 1.52}, {"atom": "O83", "bonds_angstrom": {"Al168": 1.777, "Al271": 1.848, "Ga8": 1.958}, "bond_angles_degrees": [98.9, 116.9, 128.9], "iao_charge": -0.87, "iao_charge_in_the_clean_stack": -0.96}, {"atom": "O253", "bonds_angstrom": {"Ga18": 1.832, "Ga8": 1.858, "Zn53": 1.96}, "bond_angles_degrees": [100.8, 122.0, 128.0], "iao_charge": -0.9, "iao_charge_in_the_clean_stack": -0.94}, {"atom": "Al146", "bonds_angstrom": {"O113": 1.788, "O225": 1.803, "O115": 1.83, "O133": 1.85}, "bond_angles_degrees": [84.4, 91.1, 98.6, 107.2, 115.7, 158.2], "iao_charge": 1.39, "iao_charge_in_the_clean_stack": 1.35}, {"atom": "O213", "bonds_angstrom": {"Al167": 1.766, "Al189": 1.883, "Al186": 1.914}, "bond_angles_degrees": [94.0, 113.9, 118.6], "iao_charge": -0.89, "iao_charge_in_the_clean_stack": -0.85}], "new_bonds_angstrom": {"Ga3–O103": 2.2, "Ga39–O72": 2.19, "Zn44–O264": 1.95, "O83–Al271": 1.85, "O84–Al182": 1.93, "O102–Al271": 1.85, "O117–Al271": 1.97, "O119–Al271": 1.94, "O225–Al271": 1.79}, "broken_bonds_angstrom": {"Zn44–O83": 3.65, "Zn44–O253": 3.64, "Al146–O213": 2.68}, "largest_move_of_a_host_atom_angstrom": {"within 5 Å": 0.87, "beyond": 1.45}, "included_correction_for_periodic_images_eV": -0.01, "near_atoms_angstrom": {"Al271": [0.0, 0.0, 0.0], "O225": [-1.08, 0.0, 1.42], "O102": [-0.64, -0.44, -1.68], "O83": [1.56, 0.8, 0.6], "O119": [0.98, -1.66, 0.14], "O117": [-0.48, 1.9, -0.19], "Ga8": [1.3, 2.58, -0.18], "Ga25": [-1.39, 1.89, 1.74], "Al168": [2.11, 0.36, 2.23], "Al146": [-0.89, -1.12, 2.82], "Ga12": [2.59, -1.77, -0.82], "O133": [0.79, -0.43, 3.19], "Ga39": [-0.86, 0.85, -3.13], "Al169": [0.95, -2.98, 1.36], "Ga2": [-1.05, -2.05, -2.63], "Zn53": [2.66, 1.05, -2.29], "O74": [3.5, -0.25, -1.16], "O113": [-0.4, -2.79, 2.41], "O253": [2.77, 2.74, -1.29], "O115": [-2.52, -1.87, 3.14], "O264": [-4.43, -0.25, 0.96], "Zn44": [5.05, 0.11, -0.2], "Al186": [1.31, -0.47, 4.93], "O193": [-5.15, 1.78, -0.86], "O213": [-0.47, -0.94, 5.46], "Ga18": [3.46, 4.26, -2.04], "Al167": [-1.23, 0.23, 6.54], "Al189": [0.03, -2.62, 6.16]}}, "change of HSE06's formation energy in a cell of twice the area, eV": 0.21, "higher_forms_without_the_electronic_search": {"HSE06": [{"eV_higher": 0.19, "net_spin_moment_mu_B": 0, "new_bonds_angstrom": {"O84–Al271": 1.78, "O102–Al271": 1.82, "O119–Al271": 1.86, "O225–Al271": 1.78}}], "r²SCAN": [{"eV_higher": 0.18, "net_spin_moment_mu_B": 0, "new_bonds_angstrom": {"O84–Al271": 1.79, "O102–Al271": 1.82, "O119–Al271": 1.86, "O225–Al271": 1.78}}, {"eV_higher": 0.86, "net_spin_moment_mu_B": 0, "new_bonds_angstrom": {"O84–Al182": 1.94, "O102–Al271": 1.82, "O117–Al271": 1.83, "O119–Al271": 1.86, "O225–Al271": 1.78}, "broken_bonds_angstrom": {"Ga25–O117": 2.58}}, {"eV_higher": 1.03, "net_spin_moment_mu_B": 0, "new_bonds_angstrom": {"Ga3–O103": 2.12, "Ga39–O72": 2.18, "O82–Al176": 2.17, "O84–Al271": 1.75, "O102–Al271": 1.82, "O225–Al271": 1.75, "O264–Al271": 1.95}, "broken_bonds_angstrom": {"O82–Al149": 2.61, "Al146–O213": 2.67}}]}}], "to_add_to_HSE06's_formation_energies_eV": {"with Al from amorphous Al₂O₃ that is in equilibrium with the element O": 7.49}, "charges_tried_and_not_held": {"HSE06": {"−1": "an electron lay in the stack's own empty states, wholly or in part"}, "r²SCAN": {"−1": "an electron lay in the stack's own empty states, wholly or in part"}}, "agreement_of_the_functionals": {"formation_energies_of_one_sign": "1 of 1"}, "run_times": ["r²SCAN relaxation in our DFT code, 7 runs (270 atoms): 85 to 315 s each on 16 vCPUs (AMD EPYC, Intel Xeon, Intel Xeon 6975P-C).", "search of the defect's forms with the learned potential PET-MAD, 2 runs (270 atoms): 200 to 287 s each on 16 vCPUs (AMD EPYC).", "r²SCAN single point with a search for lower states in our DFT code, 3 runs (270 atoms): 137 to 188 s each on 16 vCPUs (AMD EPYC, Intel Xeon).", "r²SCAN rough single points on the proposed forms in our DFT code, 3 runs (270 atoms): 72 to 432 s each on 16 vCPUs (AMD EPYC, Intel Xeon).", "r²SCAN relaxation in our DFT code, 4 runs (270 atoms): 12 to 15 s each on one H100.", "relaxations with a learned potential, and not DFT, 2 runs (270 atoms): 7 s each on one shared H100.", "HSE06 relaxation in our DFT code, 2 runs (270 to 540 atoms): 25 to 29 s each on one H200.", "HSE06 single point with a search for lower states in our DFT code, 2 runs (270 atoms): 588 to 624 s each on 32 vCPUs (AMD EPYC).", "HSE06 relaxation in our DFT code, 2 runs (270 atoms): 423 to 702 s each on 16 vCPUs (AMD EPYC, Intel Xeon).", "HSE06 relaxation in our DFT code (270 atoms): 1,009 s on 32 vCPUs (Intel Xeon).", "HISS single point with a search for lower states in our DFT code, 2 runs (270 atoms): 559 to 1,373 s each on 32 vCPUs (AMD EPYC, Intel Xeon).", "TASK single point with a search for lower states in our DFT code, 2 runs (270 atoms): 145 to 250 s each on 16 vCPUs (AMD EPYC, Intel Xeon).", "HSE06 relaxation in our DFT code (540 atoms): 45 s on one H100."]}